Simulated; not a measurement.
{"formula": "C15H11N5O", "space_group": "P-1", "property": "refractive index and optical absorption", "method": {"name": "r²SCAN+rVV10 by independent particles, moved to HSE06's gap, without excitons, local fields, phonons or spin–orbit coupling", "program": "dft", "known_error": "In our tests on three crystals of molecules or rare-gas atoms the refractive index was 6 to 9% too high, partly because their relaxed cells are denser than the measured ones."}, "notes": ["Local fields, which are strong in a molecule or a molecular ion, would lower the index most along its bonds, and can halve the birefringence, though they hardly changed a carbonate's.", "The onsets rest on HSE06's gap, which is too narrow in such crystals, and leave out excitons, which lower a real edge and so take back much of that error, or reverse it. In our two tests, that gap lay 0.3 and 0.4 eV above the measured edge of absorption.", "Coordinates of k are in the reciprocal axes of the conventional cell.", "The remaining notes are on the crystal's structure and ground state.", "In a crystal of molecules, the gap in r²SCAN+rVV10 was typically 35 to 45% narrower than by G₀W₀ in our tests."], "structure": {"cell": {"a": 5.66, "b": 9.916, "c": 11.371, "alpha": 89.61, "beta": 101.1, "gamma": 103.12}, "sites": [["C", "2i", 0.01, 0.151, 0.1337], ["C", "2i", 0.0547, 0.667, 0.439], ["C", "2i", 0.0939, 0.8762, 0.6099], ["C", "2i", 0.1204, 0.9936, 0.6985], ["C", "2i", 0.122, 0.2277, 0.4188], ["C", "2i", 0.1406, 0.3323, 0.5032], ["C", "2i", 0.1835, 0.365, 0.9584], ["C", "2i", 0.2012, 0.1559, 0.0731], ["C", "2i", 0.2707, 0.7702, 0.468], ["C", "2i", 0.2745, 0.454, 0.872], ["C", "2i", 0.2814, 0.2507, 0.9832], ["C", "2i", 0.2912, 0.873, 0.5543], ["C", "2i", 0.4404, 0.6918, 0.1608], ["C", "2i", 0.4622, 0.427, 0.8131], ["C", "2i", 0.4684, 0.2235, 0.9229], ["H", "2i", 0.0412, 0.5843, 0.3743], ["H", "2i", 0.0452, 0.387, 0.0046], ["H", "2i", 0.0548, 0.0806, 0.6549], ["H", "2i", 0.1245, 0.7871, 0.8685], ["H", "2i", 0.2751, 0.2294, 0.374], ["H", "2i", 0.3077, 0.414, 0.5233], ["H", "2i", 0.3144, 0.0302, 0.7415], ["H", "2i", 0.3013, 0.7153, 0.2057], ["H", "2i", 0.4258, 0.7696, 0.425], ["H", "2i", 0.4626, 0.9506, 0.5808], ["H", "2i", 0.4653, 0.8697, 0.0554], ["O", "2i", 0.3642, 0.6133, 0.7502], ["N", "2i", 0.0245, 0.0476, 0.2093], ["N", "2i", 0.2138, 0.9899, 0.1985], ["N", "2i", 0.2163, 0.5699, 0.832], ["N", "2i", 0.3198, 0.055, 0.1157], ["N", "2i", 0.4851, 0.4734, 0.2616]], "relaxed_in": "r²SCAN+rVV10", "starting_structure": "a measured one from the Crystallography Open Database"}, "values": {"refractive_index_at_long_wavelengths": 1.89, "electronic_permittivity": 3.57, "refractive_index_at_589_nm": 1.98, "refractive_index_at_589_nm_by_polarisation": {"at 52° from c": 1.67, "at 32° from a": 2.03, "at 40° from b": 2.22}, "birefringence_at_long_wavelengths": 0.428, "birefringence_at_589_nm": 0.546, "abbe_number": 9.6, "onset_of_direct_absorption_at_1_per_μm_eV": 2.91, "onset_above_band_gap_eV": 0.07, "onset_of_direct_absorption_at_10_per_μm_eV": 3.08, "direct_absorption_at_589_nm_per_μm": 0, "efficiency_of_an_ideal_solar_cell_0.5_μm_thick_by_direct_absorption_percent": 5.5}, "ground_state": {"method": "r²SCAN+rVV10", "program": "dft", "energy_above_hull_meV_per_atom": 336, "magnetic_order": "none"}, "notes_on_the_results": {"notes": ["Every transition is moved up by 0.68 eV, which makes the least direct gap 2.88 eV, as in HSE06. The band gap in HSE06 is 2.84 eV, and without phonons nothing is absorbed between the two.", "The transition across r²SCAN+rVV10's least direct gap, at the zone-boundary point k = (0.5, 0, 0), is forbidden or nearly so: its Kane energy 2|p|²/m is under 0.01 eV. The first transition at that point whose mean Kane energy is 1 eV or more lies 1.01 eV higher.", "Some polarisation reaches 1 per μm at 2.89 eV, and at 3.95 eV all of them do, a spread of 1.07 eV. The first polarisation lies at 17° from b and the last at 50° from b, 67° apart.", "Up to 10 eV, the mean ε₂, smoothed by 0.1 eV, has peaks of 1.8 at 3.3 eV, 2.5 at 4.0 eV, 5.4 at 5.9 eV and 1.1 at 7.9 eV.", "Sunlight (AM1.5G) offers 2.8 mA/cm² above the band gap of 2.84 eV, of which a film 500 nm thick on a mirror, with no reflection at its front, absorbs 2.3. With only the radiative loss of a perfect absorber with that gap, a film's efficiency would be 5.5%."]}, "run_times": {"this_property": ["HSE06 single point with band energies (64 atoms, 16 k-points, bands at 4 k-points): 30 s on 32 vCPUs (Intel Xeon).", "r²SCAN+rVV10 single point with independent-particle optics (64 atoms, 36 k-points, 253 bands, k·p interpolation between the k-points): 98 s on 16 vCPUs (Intel Xeon).", "r²SCAN+rVV10 single point with independent-particle optics (64 atoms, 36 k-points, 1 k-point for the optics, 82 empty bands): 41 s on 16 vCPUs (Intel Xeon).", "Together these used 53 vCPU-minutes."]}}